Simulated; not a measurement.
{"formula": "Ba3Si2N2", "space_group": "P2_1/m", "property": "Bader charges", "method": {"name": "r²SCAN+rVV10, with Bader's analysis of the density", "program": "our DFT code", "known_error": "In our tests on over 100 crystals, our DFT code's and VASP's mean charges of an element differed by 0.01 e in the median, and by about 0.3 e at most, in perchlorates, where our DFT code's match a calculation with all the electrons."}, "notes": ["Sites are numbered by element in the order of the structure's list, and are given only where an element's atoms differ by 0.05 e or more.", "A Bader charge is not an oxidation state: in a salt it's usually smaller, and in an alloy it also counts how the atoms share the space.", "Our own script averages the atoms' charges, and gives any maximum of the density on a bond between two like atoms of a non-metal or metalloid to those atoms.", "Electrons between the atoms, as in an electride, count as an atom's unless the density has a maximum there."], "values": {"mean_charges_e": {"Ba": 1.3, "Si": 0.11, "N": -2.07}, "charges_of_unlike_sites_e": {"Si1": 1.14, "Si2": -0.91}, "mean_basin_volumes_Å3": {"Ba": 28.1, "Si": 27.1, "N": 18.6}}, "structure": {"cell": {"a": 9.577, "b": 4.005, "c": 10.026, "beta": 114.03}, "sites": [["Ba", "2e", 0.0376, 0.25, 0.1772], ["Ba", "2e", 0.6088, 0.25, 0.8585], ["Ba", "2e", 0.8078, 0.25, 0.4378], ["Si", "2e", 0.2308, 0.25, 0.8446], ["Si", "2e", 0.4287, 0.25, 0.449], ["N", "2e", 0.0727, 0.25, 0.6796], ["N", "2e", 0.1809, 0.25, 0.992]], "relaxed_in": "r²SCAN+rVV10", "starting_structure": "a calculated one from the Open Quantum Materials Database"}, "ground_state": {"method": "r²SCAN+rVV10", "program": "our DFT code", "energy_above_hull_meV_per_atom": 150, "magnetic_order": "none"}, "run_times": {"this_property": ["Our DFT code, r²SCAN+rVV10 single point with Bader charges (14 atoms, 240 k-points): 20 s on 16 vCPUs (Intel Xeon)."]}}